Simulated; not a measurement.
{"material": "amorphous SiO₂/largely crystalline HfO₂ with an oxide layer of 75% Eu and 25% Rb", "family": "dipole layers between amorphous silica and largely crystalline hafnia", "design": {"dopant": "Rb", "codopant": "Eu", "share": 75}, "added_cations_1e14_per_cm2": {"Eu": 5.44, "Rb": 1.81}, "method": "Learned potentials made this structure. NEP89 quenched the two films, and PET-MAD relaxed them, and then, with every mass set to 25 u, melted the middle of the stack at 5000 K, held it at 3200 K for 4.5 ps, cooled it to 1400 K in 9 ps and then to 100 K, and relaxed it. r²SCAN in VASP at 420 eV (PAW, Γ point, dipole correction) then relaxed it for up to 12 steps, towards 0.12 eV/Å. Atoms tagged 0 stayed where the potentials put them, and those tagged 2 moved as one body. A threshold shift is the vacuum step of a blank, which is the same stack with a layer of HfO₂, less this stack's. The learned potential is poor for open 4f shells, so it melted Y in place of Eu, and only the DFT relaxation tells the two apart. There Eu is trivalent, with its 4f electrons held in the core, so their levels are left out of the gap. Our DFT code has no PAW file of Eu, Gd or Yb with 4f in the core, so VASP calculated these cells. The undoped ones are our DFT code's.", "check_against_measurements": "This method missed its check: for six elements, differences between mean shifts were 0.32 V off, where 0.25 was allowed and predicting no change gives 0.44. That supports a large change's direction, and not its size. The other quantities are unchecked. No measured shift was compared for Eu. No measured shift was compared for Rb.", "limits": "There is no silicon channel, gate metal or fixed charge, and the layer was put at the interface by hand. The potentials have no explicit long-range electrostatics. PET-MAD's energies favour large dipoles more than r²SCAN's do, so it probably exaggerates differences between layers. The slab's free faces can set its gap. The melt's height is fixed by an assumed volume for each oxide, which the added thickness mostly repeats.", "note": "This is one small glass. Its step scatters from glass to glass by 0.6 to 1.2 V, depending on the layer, so only the mean of many is a prediction. A state's shares are of its weight inside VASP's PAW spheres, and another division would give other shares.", "zero_of_the_shifts": "The blank only adds HfO₂ to HfO₂, which should shift nothing, yet its vacuum step lies 0.26 ± 0.05 V from that of the stack with no layer, for an unknown cause. So the zero of these shifts is unsure by about that much, and those from the blank were mostly more negative than the measured ones.", "threshold_shift_of_all_cells_V": {"mean": -0.809, "standard_error": 0.083, "cells": 127, "mean_from_the_stack_with_no_layer": -0.547}, "r2SCAN": {"vacuum_step_hafnia_less_silica_eV": -0.422, "slab_gap_eV": 3.687, "highest_filled_state_shares": {"Si": 0.02, "O": 0.97, "Hf": 0.0, "Eu": 0.01, "Rb": 0.0}, "lowest_empty_state_shares": {"Si": 0.28, "O": 0.64, "Hf": 0.01, "Eu": 0.06, "Rb": 0.01}, "threshold_shift_V": -0.971, "largest_force_left_eV_per_angstrom": 0.799, "dopants": {"Eu": {"effective_coordination_number": 5.81, "oxygen_bond_angstrom": 2.344, "share_of_its_oxygens_on_Si": 0.46, "share_of_its_oxygens_on_Hf": 0.58}, "Rb": {"effective_coordination_number": 6.67, "oxygen_bond_angstrom": 2.951, "share_of_its_oxygens_on_Si": 0.93, "share_of_its_oxygens_on_Hf": 0.07}}, "Si_O_Si_bridges": 40, "oxygens_on_one_Si": 14, "O_O_bonds": 0}, "structure_from_the_learned_potentials": {"cell_angstrom": [10.5, 10.5, 29.0], "elements": "Si O O O O O O O O O Si Si O Si O O O O O Si O O Si Si Si O O Si O O O O O Si Si Si Si O O O Si O Si O O Si O Si O O O O O O O Si Si O O Si O Si Si O O Si O O O O O Si Hf Hf O Hf Hf O O O Hf O Hf O O O O O O O O O O O Hf Hf O O O O O O O O O O O Hf O O O Hf O Hf Hf O Hf O O Hf O Hf Hf O O Hf O O Hf O O Hf Hf O Hf O O O Hf O Hf O O Hf O Eu O Eu O Eu O Eu Eu O Rb O Rb O O O O Eu", "tags": "010010000000111110100001100110100011110101010110101010110010011000011110111212122212222222211122112221121221121212111212122211122111212111121221111111111111111111", "positions_angstrom": [[1.001, 0.464, 6.057], [3.409, 7.181, 12.972], [0.733, 9.462, 5.43], [10.414, 1.648, 5.715], [3.74, 4.502, 13.571], [9.079, 9.995, 8.394], [3.467, 5.588, 7.269], [7.79, 6.24, 5.068], [2.524, 7.428, 5.443], [0.857, 7.606, 7.381], [3.625, 1.691, 6.52], [9.263, 5.832, 5.651], [9.124, 2.156, 11.974], [3.086, 8.669, 13.645], [6.478, 1.644, 12.402], [7.195, 4.006, 11.928], [7.424, 6.604, 11.296], [1.061, 4.887, 7.618], [1.615, 5.8, 14.274], [0.24, 6.236, 8.011], [2.949, 3.075, 7.007], [9.174, 3.035, 7.748], [0.988, 7.881, 5.779], [8.18, 5.188, 11.256], [10.499, 2.167, 11.056], [4.939, 6.402, 5.12], [7.831, 2.153, 5.69], [0.682, 1.857, 13.719], [0.495, 6.134, 9.632], [4.55, 7.909, 7.201], [4.589, 0.429, 10.414], [6.599, 3.22, 7.748], [0.977, 0.293, 7.662], [2.572, 4.368, 7.881], [7.55, 2.433, 11.537], [0.086, 10.325, 8.98], [1.333, 4.9, 10.369], [7.506, 9.033, 10.236], [10.41, 6.859, 5.059], [5.725, 8.492, 11.985], [3.802, 6.824, 6.236], [7.558, 2.285, 9.913], [9.294, 2.764, 6.124], [8.215, 4.713, 9.642], [5.089, 1.95, 5.852], [6.536, 7.842, 10.82], [2.632, 4.329, 9.488], [7.906, 3.385, 8.725], [0.147, 0.563, 14.414], [3.947, 0.714, 7.754], [1.756, 8.625, 14.499], [9.305, 6.053, 7.275], [0.619, 9.212, 9.911], [6.349, 5.993, 7.23], [0.358, 3.645, 10.565], [0.028, 0.406, 16.108], [7.565, 9.588, 8.724], [6.233, 4.165, 5.294], [1.998, 5.481, 11.682], [6.339, 5.727, 5.624], [6.504, 0.295, 8.499], [5.0, 0.546, 8.95], [2.753, 5.703, 13.118], [2.498, 0.951, 5.609], [7.126, 8.416, 7.705], [6.422, 2.822, 6.161], [9.533, 4.225, 5.399], [9.443, 5.3, 12.209], [5.628, 7.312, 9.532], [1.094, 1.698, 12.191], [10.403, 1.245, 9.795], [5.906, 7.376, 7.936], [1.949, 3.015, 19.698], [5.305, 3.105, 19.623], [6.219, 1.641, 15.332], [8.731, 7.033, 23.513], [6.774, 4.845, 16.834], [1.728, 8.287, 21.928], [5.246, 7.252, 18.394], [1.731, 0.313, 22.123], [3.48, 9.7, 22.412], [5.23, 8.288, 21.93], [2.732, 0.303, 18.231], [10.483, 5.883, 23.936], [3.48, 3.076, 23.883], [8.73, 5.561, 22.126], [10.48, 8.323, 23.885], [5.229, 3.037, 21.927], [6.976, 3.075, 23.882], [6.98, 8.326, 23.888], [3.482, 0.636, 23.937], [3.21, 6.453, 16.72], [9.005, 1.192, 19.546], [7.742, 4.301, 15.113], [3.48, 4.448, 22.412], [10.48, 9.698, 22.414], [9.152, 1.23, 16.438], [5.106, 4.303, 15.857], [10.481, 3.075, 23.881], [6.979, 0.636, 23.941], [1.731, 3.038, 21.927], [5.274, 4.625, 18.376], [2.209, 4.114, 18.032], [3.481, 5.886, 23.939], [1.352, 1.228, 19.31], [8.729, 8.288, 21.93], [5.232, 0.312, 22.122], [8.487, 8.126, 16.433], [10.222, 9.349, 16.343], [5.229, 5.562, 22.123], [3.554, 4.294, 20.294], [6.98, 9.698, 22.416], [6.813, 9.541, 20.332], [1.732, 7.033, 23.51], [5.02, 8.709, 19.681], [3.544, 7.232, 20.138], [1.738, 8.206, 19.83], [8.729, 0.311, 22.127], [9.541, 7.114, 17.896], [5.231, 1.783, 23.51], [7.0, 4.049, 20.373], [8.73, 1.784, 23.512], [5.23, 7.033, 23.512], [6.979, 5.887, 23.936], [3.288, 9.739, 20.195], [3.614, 5.85, 18.674], [1.429, 6.392, 19.065], [10.481, 0.636, 23.937], [1.731, 1.785, 23.51], [8.038, 9.565, 17.945], [0.045, 9.271, 20.288], [10.383, 5.36, 18.225], [6.979, 4.449, 22.412], [8.545, 4.351, 18.023], [10.481, 4.449, 22.411], [2.02, 8.903, 17.969], [6.757, 2.178, 18.418], [4.739, 9.876, 17.933], [8.71, 9.82, 19.721], [1.733, 5.563, 22.12], [8.555, 3.064, 19.631], [3.476, 8.327, 23.882], [8.729, 3.037, 21.928], [7.222, 0.78, 16.765], [0.851, 3.2, 14.472], [5.148, 10.351, 12.73], [3.768, 1.949, 19.038], [5.17, 8.254, 16.396], [0.477, 5.228, 16.398], [5.967, 3.427, 14.118], [10.466, 3.975, 19.95], [1.144, 7.549, 16.174], [2.698, 4.476, 15.798], [4.397, 9.095, 14.535], [10.171, 8.518, 12.394], [9.527, 7.17, 15.014], [2.937, 8.125, 10.196], [6.998, 9.446, 15.755], [1.497, 0.848, 16.647], [6.928, 6.756, 16.407], [3.092, 9.797, 12.493], [9.809, 5.114, 14.425]]}, "structure_after_r2SCAN": {"cell_angstrom": [10.5, 10.5, 29.0], "elements": "Si O O O O O O O O O Si Si O Si O O O O O Si O O Si Si Si O O Si O O O O O Si Si Si Si O O O Si O Si O O Si O Si O O O O O O O Si Si O O Si O Si Si O O Si O O O O O Si Hf Hf O Hf Hf O O O Hf O Hf O O O O O O O O O O O Hf Hf O O O O O O O O O O O Hf O O O Hf O Hf Hf O Hf O O Hf O Hf Hf O O Hf O O Hf O O Hf Hf O Hf O O O Hf O Hf O O Hf O Eu O Eu O Eu O Eu Eu O Rb O Rb O O O O Eu", "tags": "010010000000111110100001100110100011110101010110101010110010011000011110111212122212222222211122112221121221121212111212122211122111212111121221111111111111111111", "positions_angstrom": [[1.001, 0.464, 6.057], [3.075, 7.311, 13.096], [0.733, 9.462, 5.43], [10.414, 1.648, 5.715], [3.458, 4.613, 13.596], [9.079, 9.995, 8.394], [3.467, 5.588, 7.269], [7.79, 6.24, 5.068], [2.524, 7.428, 5.443], [0.857, 7.606, 7.381], [3.625, 1.691, 6.52], [9.263, 5.832, 5.651], [9.156, 2.173, 12.048], [2.718, 8.813, 13.764], [6.521, 1.516, 12.446], [7.118, 3.954, 11.897], [7.341, 6.581, 11.289], [1.061, 4.887, 7.618], [1.248, 5.792, 14.259], [0.24, 6.236, 8.011], [2.949, 3.075, 7.007], [9.174, 3.035, 7.748], [0.988, 7.881, 5.779], [8.069, 5.164, 11.199], [10.519, 2.137, 11.032], [4.939, 6.402, 5.12], [7.831, 2.153, 5.69], [0.126, 1.785, 13.588], [0.418, 6.121, 9.625], [4.55, 7.909, 7.201], [4.523, 0.396, 10.402], [6.599, 3.22, 7.748], [0.977, 0.293, 7.662], [2.572, 4.368, 7.881], [7.528, 2.368, 11.577], [0.084, 10.308, 8.97], [1.294, 4.921, 10.363], [7.488, 9.014, 10.237], [10.41, 6.859, 5.059], [5.711, 8.458, 12.082], [3.802, 6.824, 6.236], [7.652, 2.285, 9.945], [9.294, 2.764, 6.124], [8.135, 4.744, 9.592], [5.089, 1.95, 5.852], [6.479, 7.869, 10.861], [2.615, 4.374, 9.495], [7.906, 3.385, 8.725], [-0.498, 0.536, 14.302], [3.947, 0.714, 7.754], [1.227, 8.723, 14.328], [9.305, 6.053, 7.275], [0.632, 9.196, 9.898], [6.349, 5.993, 7.23], [0.387, 3.608, 10.551], [-0.588, 0.278, 15.973], [7.565, 9.588, 8.724], [6.233, 4.165, 5.294], [1.882, 5.578, 11.667], [6.339, 5.727, 5.624], [6.504, 0.295, 8.499], [4.984, 0.51, 8.961], [2.461, 5.814, 13.171], [2.498, 0.951, 5.609], [7.126, 8.416, 7.705], [6.422, 2.822, 6.161], [9.533, 4.225, 5.399], [9.362, 5.236, 12.11], [5.603, 7.345, 9.534], [0.992, 1.582, 12.228], [10.357, 1.222, 9.782], [5.906, 7.376, 7.936], [1.205, 2.793, 19.691], [4.575, 2.945, 19.507], [5.654, 1.315, 15.126], [7.944, 6.833, 23.47], [6.171, 4.484, 16.882], [0.941, 8.087, 21.886], [4.623, 6.988, 18.671], [0.944, 0.112, 22.08], [2.693, 9.499, 22.369], [4.443, 8.087, 21.888], [2.034, 0.112, 18.2], [9.697, 5.683, 23.893], [2.693, 2.876, 23.841], [7.944, 5.36, 22.084], [9.694, 8.123, 23.842], [4.442, 2.837, 21.884], [6.19, 2.875, 23.84], [6.193, 8.126, 23.845], [2.695, 0.436, 23.894], [2.673, 6.284, 16.82], [8.1, 1.054, 19.437], [7.159, 4.115, 15.124], [2.694, 4.248, 22.369], [9.694, 9.498, 22.372], [8.537, 1.101, 16.375], [4.568, 3.887, 15.868], [9.694, 2.875, 23.838], [6.193, 0.436, 23.899], [0.944, 2.838, 21.884], [4.499, 4.468, 18.314], [1.332, 3.945, 18.054], [2.694, 5.685, 23.896], [0.613, 1.031, 19.237], [7.943, 8.087, 21.888], [4.446, 0.112, 22.08], [7.914, 7.897, 16.34], [9.545, 9.229, 16.184], [4.442, 5.362, 22.081], [2.816, 4.099, 20.249], [6.193, 9.498, 22.374], [6.062, 9.392, 20.298], [0.945, 6.832, 23.468], [4.253, 8.547, 19.763], [2.738, 7.128, 20.17], [0.943, 8.066, 19.8], [7.943, 0.111, 22.085], [9.065, 6.959, 17.732], [4.444, 1.583, 23.468], [6.242, 3.838, 20.309], [7.943, 1.584, 23.469], [4.443, 6.833, 23.47], [6.192, 5.686, 23.894], [2.482, 9.586, 20.186], [2.895, 5.694, 18.795], [0.745, 6.21, 19.109], [9.694, 0.436, 23.895], [0.945, 1.585, 23.467], [7.296, 9.378, 17.838], [-0.761, 9.123, 20.241], [9.852, 5.153, 18.131], [6.192, 4.249, 22.369], [7.982, 4.205, 18.02], [9.695, 4.249, 22.368], [1.273, 8.742, 17.953], [6.028, 2.215, 18.118], [4.018, 9.623, 18.008], [7.92, 9.672, 19.659], [0.946, 5.363, 22.078], [7.878, 2.956, 19.636], [2.69, 8.126, 23.839], [7.943, 2.837, 21.886], [6.656, 0.604, 16.676], [0.326, 3.107, 14.389], [5.342, 10.126, 13.532], [3.028, 1.786, 18.974], [4.575, 7.854, 16.607], [-0.066, 5.128, 16.285], [5.45, 3.314, 13.957], [9.759, 3.8, 19.972], [0.595, 7.475, 16.017], [2.153, 4.283, 15.777], [3.81, 9.004, 14.956], [9.9, 8.236, 12.188], [8.921, 7.026, 14.884], [3.05, 8.425, 10.432], [6.467, 9.287, 15.526], [0.87, 0.688, 16.572], [6.4, 6.456, 16.541], [3.193, 9.977, 12.77], [9.242, 4.927, 14.377]]}, "run_times": ["melt and quench of 2 cells with the learned potential PET-MAD, 64 runs (162 atoms): 2,958 to 5,435 s each on 4 vCPUs (AMD EPYC, Intel Xeon).", "r²SCAN relaxation in VASP, 127 runs (162 atoms): 1,085 to 6,194 s each on 16 vCPUs (AMD EPYC, Intel Xeon).", "HSE06 single point in VASP, 4 runs (162 atoms): 1,265 to 1,934 s each on 16 vCPUs (AMD EPYC, Intel Xeon)."]}